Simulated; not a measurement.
{"formula": "Zr3RhAu2Al3", "space_group": "P-62m", "property": "orbital make-up of the electronic states", "method": {"name": "r²SCAN, with Löwdin's projections of the states", "program": "our DFT code", "known_error": "In our tests on 61 crystals, our DFT code and VASP agreed within 0.05 eV on a centre and 1 point on a share nine times in ten, but another choice of orbitals often changes a share by 10 to 60% of itself, and typically moves a centre by 0.1 eV, or by 0.3 for an early metal's d and 0.7 for a metal's p."}, "notes": ["Our DFT code projects the states on free atoms' orbitals, made orthogonal by Löwdin's method, and our own script averages over energy, so counts and shares are approximate.", "A shell's centre is the mean energy of the middle 80% of its filled states, over all its element's atoms, and its marks are the means around their 10% and 90% points. Its count includes its share of the bonds, so a formally empty shell has one too.", "Energies are from the Fermi level, and states are counted down to −12 eV, or −17 for Zr 4d and Al 3p. A shell may have gaps between its marks, so its centre is a mean and needn't be a level. Weight in a distant band can pull a mark far out, and the centre too.", "Densities of states are of both spins, and are converged to about 5%, except beside narrow peaks and in dips. Those at the Fermi level are averaged over about 0.1 eV, so beside a steep edge they take in its tail.", "The rest of the states lies in shells that aren't named, such as most elements' outer s, or in no orbital, as between the atoms. Most metals' empty p shells aren't projected on, so their neighbours' counts and shares take in part of that weight.", "These states are calculated without spin–orbit coupling, which would split Au 5d."], "structure": {"cell": {"a": 6.753, "c": 4.12}, "sites": [["Zr", "3f", 0.4082, 0, 0], ["Rh", "1a", 0, 0, 0], ["Au", "2d", "1/3", "2/3", 0.5], ["Al", "3g", 0.7604, 0, 0.5]], "relaxed_in": "r²SCAN", "starting_structure": "a calculated one from the Alexandria database"}, "values": {"filled_shells": {"Zr 4d": {"electrons_per_atom": 3.0, "centre_eV": -2.11, "lower_mark_eV": -6.0, "upper_mark_eV": -0.3}, "Rh 4d": {"electrons_per_atom": 8.4, "centre_eV": -3.06, "lower_mark_eV": -4.3, "upper_mark_eV": -1.5}, "Au 5d": {"electrons_per_atom": 9.4, "centre_eV": -5.63, "lower_mark_eV": -6.3, "upper_mark_eV": -4.4}, "Al 3p": {"electrons_per_atom": 2.5, "centre_eV": -3.03, "lower_mark_eV": -6.7, "upper_mark_eV": -0.5}}, "states_at_the_fermi_level_per_eV_per_atom": 0.44, "mean_states_per_eV_per_atom_in_ranges_from_the_fermi_level": {"−1.5 to 0 eV": 0.73, "−0.3 to 0 eV": 0.66, "0 to 0.3 eV": 0.4, "0 to 1.5 eV": 0.53}, "shares_at_the_fermi_level_percent": {"Zr 4d": 58, "Al 3p": 19, "Rh 4d": 7, "Au 5d": 6, "the rest": 10}, "states_at_the_fermi_level_per_eV_per_atom_of_its_element": {"Zr 4d": 0.78, "Rh 4d": 0.28, "Au 5d": 0.12, "Al 3p": 0.26}}, "ground_state": {"method": "r²SCAN", "program": "our DFT code", "energy_above_hull_meV_per_atom": 0, "magnetic_order": "none"}, "notes_on_the_results": {"notes": ["Within 1.5 eV of the Fermi level the density of states, per eV and atom and averaged over about 0.1 eV, is highest (0.97) at +1.25 eV. Within 1.5 eV of the Fermi level it is lowest (0.26) at +0.70 eV."]}, "run_times": {"this_property": ["Our DFT code, r²SCAN single point with density of states (9 atoms, 324 k-points, 1,936-point k-mesh for the density of states): 62 s on 4 vCPUs (AMD EPYC)."]}}